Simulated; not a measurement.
{"formula": "C", "crystal": "diamond", "space_group": "Fd-3m", "property": "how much a point defect lowers the lattice thermal conductivity", "of": {"defect": "Li between the atoms", "charge": 1, "unpaired_electrons": 0, "masses_amu": {"Li": 6.9}, "1e20_per_cm3_as_percent_of_the_atoms": 0.056}, "series": ["Defects between the atoms in diamond, at a charge of +1, as scatterers of heat", "Li between the atoms in diamond, at each charge, as a scatterer of heat", "Li between the atoms in different crystals, at a charge of +1, as a scatterer of heat"], "method": {"programs": "VASP 6.6.1 for the forces, phono3py 4.13 for three-phonon scattering and the Boltzmann equation, FourPhonon 1.3 for four-phonon scattering, and our own scripts for the sum over the three lowest branches, isotope scattering (by Tamura's formula), relaxations, force constants and T-matrix", "steps": ["The defect's spin and starting structure were taken from a separate search of ours in VASP, among several structures. By that search's energies in r²SCAN, set against HSE06's band edges, this is its stable charge for Fermi levels from 0 to 4.59 eV above the valence-band top, in a gap of 5.3 eV.", "It was relaxed in r²SCAN in supercells of 64 and 216 sites, and from r²SCAN's structure in HSE06 and in PBEsol in 64, each at that method's own lattice constants, in a uniform background charge. Since one k-point can distort a defect in the small supercell, r²SCAN relaxed it there with 4 symmetric ones, and the force that one alone then leaves was taken out of the other two methods' relaxations. Its distances and stretching constants are given for the large supercell in r²SCAN, and for the small one in the other two.", "In each of those, force constants were calculated for the guest and its first neighbours, and for any far-moved or spin-bearing atoms and their neighbours, by moves of ±0.02 Å, with symmetry used for equivalent atoms. HSE06 and PBEsol take the change from the small supercell to the large one from r²SCAN. Further out, to about 7 Å, the change in the force constants comes from the defect's strain and the pure crystal's third-order constants.", "Each phonon's rate of scattering is the T-matrix's, which holds to all orders for one defect in an endless crystal (after Mingo and others, 2010). It's averaged over the defect's orientations, multiplied by the concentration, and added to the phonon's other rates. A rate that is given for a frequency is a weighted mean over the phonons within about 12% of it, each scaled to it as the fourth power (or within about 20% and as the square, for the pure crystal's). So near a sharp resonance it can be far from the rate at that very frequency. Mass and bonds interfere, so their separate parts don't add up to the whole. A resonance here is a frequency at which one scattering channel's phase shift rises through an odd multiple of π/2, where that channel scatters as strongly as it can. It may be sharp or very broad, and is counted only if the shift goes on by at least 0.1π before it falls back. The shifts are found with the crystal's spectrum smoothed over about 0.2% of its highest frequency, so a resonance that needs a sharper feature of that spectrum, such as a flat band's edge, isn't counted. In 200 tests on coarser grids of frequencies and wavevectors, 96% gave the same result within 3%. In the others the lowest resonance moved by up to 60%, or was found on only one grid.", "The pure crystal was relaxed in each method, at 0 K and with no thermal expansion. HSE06's was relaxed in r²SCAN with the hybrid's change in the forces and stress added, as found in a supercell of 64 atoms.", "Its harmonic force constants come from moving each atom by ±0.02 Å, in r²SCAN in a supercell of 216 atoms. HSE06's and PBEsol's are those, plus the method's own difference from r²SCAN in 64 atoms. Each supercell has one k-point, away from Γ, and a cutoff of 420 eV.", "Its third- and fourth-order constants were fitted to the forces in small, randomly shaken supercells, in r²SCAN and in PBEsol. HSE06 has no fit of its own. It takes r²SCAN's, with the third order multiplied by 1.06, the ratio of the two methods' cubic forces in one shaken supercell.", "The conductivity is the lattice's alone, with three-phonon, four-phonon and natural isotope scattering, and is a mean over directions unless one is named. Relaxation times were summed over a mesh of 29,791 wavevectors, except in the three lowest branches, which our own script summed over 6,000 distinct ones that crowd towards Γ. There the three- and four-phonon rates are interpolated, with the three-phonon ones near Γ calculated on meshes two and four times as fine. For longer waves than were calculated, both are taken to fall as the square of the frequency. What the full solution of the Boltzmann equation adds to the relaxation times' result was taken from a mesh of 9,261 wavevectors, and the tunnelling between branches was added."], "known_error": "This method missed our pass mark against measurements at 300 K. For 11 impurities that give few free carriers, r²SCAN's added thermal resistivity is typically off by a factor of 1.6, either way, where the mark was 1.5. The worst three are off by 2.5 to 3, and the conductivity itself typically by 22%. Of 21 pairs of their samples that differ clearly, 15 are in the right order. A twelfth impurity gave no result. No interstitial is in that check. It's much worse for dopants that give free carriers. For five in Si, 3C-SiC and GaN, the measured added resistivity is typically four times r²SCAN's, and can be far more, probably because the carriers' own scattering is left out. So these values aren't those of a crystal with that many free carriers. The change in the force constants is cut off beyond the nearest atoms, in every method alike. Against r²SCAN's own forces for a frozen sound wave, on ten dopants, that put the bonds' part of the scattering off by about 10% in the middle of the acoustic band, and by a typical factor of 1.5 (2.7 at worst) at the lowest frequencies tested, either way. Against published calculations of 12 defects, r²SCAN's added resistivity is within 40% for nine. For three shallow dopants it's about two to four times smaller than theirs, which we haven't explained."}, "results": {"r²SCAN": {"mean_conductivity_at_300_K_without_free_carriers_W_per_m_K": {"pure": 2250, "1e17 per cm³": 2250, "1e18 per cm³": 2220, "1e19 per cm³": 1960, "1e20 per cm³": 1210, "1e21 per cm³": 583}, "defects_per_cm3_that_lower_it_by": {"a tenth": 7.3e+18, "half": 1.3e+20}, "with_1e20_defects_per_cm3": {"fall_at_300_K_percent": 46, "added_thermal_resistivity_at_300_K_m_K_per_kW": 0.38, "conductivity_at_300_K_with_part_of_the_scattering_W_per_m_K": {"the change of the bonds alone, as if the guest had no mass": 1400}, "other_conductivities_W_per_m_K": {"at 200 K": {"pure": 4770, "with_defects": 2680}, "at 400 K": {"pure": 1540, "with_defects": 849}, "at 600 K": {"pure": 964, "with_defects": 599}, "with boundaries that limit free paths to 20 nm, at 300 K": {"pure": 77.9, "with_defects": 68.7}, "with boundaries that limit free paths to 100 nm, at 300 K": {"pure": 314, "with_defects": 223}, "with boundaries that limit free paths to 1000 nm, at 300 K": {"pure": 1220, "with_defects": 637}}, "below_which_half_of_the_heat_is_carried_by_relaxation_times_at_300_K": {"frequency_THz": {"pure": 14}, "free_path_nm": {"pure": 500}}, "mean_scattering_rates_of_phonons_at_300_K_per_ns": {"4 THz": {"by_the_defects": 0.051, "by_their_bonds_alone": 0.038, "in_the_pure_crystal": 4.3}, "6 THz": {"by_the_defects": 0.27, "by_their_bonds_alone": 0.2, "in_the_pure_crystal": 8.7}, "8 THz": {"by_the_defects": 0.93, "by_their_bonds_alone": 0.66, "in_the_pure_crystal": 13}, "12 THz": {"by_the_defects": 6.0, "by_their_bonds_alone": 3.5, "in_the_pure_crystal": 19}, "16 THz": {"by_the_defects": 28, "by_their_bonds_alone": 12, "in_the_pure_crystal": 21}, "24 THz": {"by_the_defects": 86, "by_their_bonds_alone": 49, "in_the_pure_crystal": 40}}}, "lowest_resonance": {"frequency_THz": 27}, "the_guest's_neighbours": [{"to": "4 C", "distance_Å": 1.63, "stretching_constant_eV_per_Å2": 16.3}, {"to": "6 C", "distance_Å": 1.84, "stretching_constant_eV_per_Å2": 6.7}], "principal_stiffnesses_against_moving_that_atom_alone_eV_per_Å2": {"Li": [29.3, 29.3, 29.3]}}, "HSE06": {"mean_conductivity_at_300_K_without_free_carriers_W_per_m_K": {"pure": 2510, "1e17 per cm³": 2510, "1e18 per cm³": 2480, "1e19 per cm³": 2220, "1e20 per cm³": 1420, "1e21 per cm³": 698}, "defects_per_cm3_that_lower_it_by": {"a tenth": 8.3e+18, "half": 1.5e+20}, "with_1e20_defects_per_cm3": {"fall_at_300_K_percent": 44, "added_thermal_resistivity_at_300_K_m_K_per_kW": 0.31, "conductivity_at_300_K_with_part_of_the_scattering_W_per_m_K": {"the change of the bonds alone, as if the guest had no mass": 1630}, "other_conductivities_W_per_m_K": {"at 200 K": {"pure": 5440, "with_defects": 3170}, "at 400 K": {"pure": 1700, "with_defects": 976}, "at 600 K": {"pure": 1060, "with_defects": 676}, "with boundaries that limit free paths to 20 nm, at 300 K": {"pure": 79.3, "with_defects": 70.8}, "with boundaries that limit free paths to 100 nm, at 300 K": {"pure": 323, "with_defects": 236}, "with boundaries that limit free paths to 1000 nm, at 300 K": {"pure": 1300, "with_defects": 706}}, "below_which_half_of_the_heat_is_carried_by_relaxation_times_at_300_K": {"frequency_THz": {"pure": 14}, "free_path_nm": {"pure": 580}}, "mean_scattering_rates_of_phonons_at_300_K_per_ns": {"4 THz": {"by_the_defects": 0.041, "by_their_bonds_alone": 0.028, "in_the_pure_crystal": 3.3}, "6 THz": {"by_the_defects": 0.21, "by_their_bonds_alone": 0.15, "in_the_pure_crystal": 6.9}, "8 THz": {"by_the_defects": 0.73, "by_their_bonds_alone": 0.49, "in_the_pure_crystal": 11}, "12 THz": {"by_the_defects": 4.7, "by_their_bonds_alone": 2.6, "in_the_pure_crystal": 17}, "16 THz": {"by_the_defects": 23, "by_their_bonds_alone": 9.9, "in_the_pure_crystal": 19}, "24 THz": {"by_the_defects": 75, "by_their_bonds_alone": 41, "in_the_pure_crystal": 38}}}, "lowest_resonance": {"frequency_THz": 27}, "the_guest's_neighbours": [{"to": "4 C", "distance_Å": 1.62, "stretching_constant_eV_per_Å2": 16.8}, {"to": "6 C", "distance_Å": 1.82, "stretching_constant_eV_per_Å2": 7.0}], "principal_stiffnesses_against_moving_that_atom_alone_eV_per_Å2": {"Li": [29.9, 29.9, 29.9]}}, "PBEsol": {"mean_conductivity_at_300_K_without_free_carriers_W_per_m_K": {"pure": 2220, "1e17 per cm³": 2220, "1e18 per cm³": 2190, "1e19 per cm³": 1960, "1e20 per cm³": 1230, "1e21 per cm³": 596}, "defects_per_cm3_that_lower_it_by": {"a tenth": 8e+18, "half": 1.4e+20}, "with_1e20_defects_per_cm3": {"fall_at_300_K_percent": 45, "added_thermal_resistivity_at_300_K_m_K_per_kW": 0.36, "conductivity_at_300_K_with_part_of_the_scattering_W_per_m_K": {"the change of the bonds alone, as if the guest had no mass": 1420}, "other_conductivities_W_per_m_K": {"at 200 K": {"pure": 4770, "with_defects": 2740}, "at 400 K": {"pure": 1510, "with_defects": 858}, "at 600 K": {"pure": 934, "with_defects": 598}, "with boundaries that limit free paths to 20 nm, at 300 K": {"pure": 79.5, "with_defects": 70.4}, "with boundaries that limit free paths to 100 nm, at 300 K": {"pure": 319, "with_defects": 229}, "with boundaries that limit free paths to 1000 nm, at 300 K": {"pure": 1210, "with_defects": 650}}, "below_which_half_of_the_heat_is_carried_by_relaxation_times_at_300_K": {"frequency_THz": {"pure": 14}, "free_path_nm": {"pure": 490}}, "mean_scattering_rates_of_phonons_at_300_K_per_ns": {"4 THz": {"by_the_defects": 0.051, "by_their_bonds_alone": 0.036, "in_the_pure_crystal": 4.1}, "6 THz": {"by_the_defects": 0.27, "by_their_bonds_alone": 0.19, "in_the_pure_crystal": 8.2}, "8 THz": {"by_the_defects": 0.91, "by_their_bonds_alone": 0.63, "in_the_pure_crystal": 13}, "12 THz": {"by_the_defects": 6.0, "by_their_bonds_alone": 3.4, "in_the_pure_crystal": 19}, "16 THz": {"by_the_defects": 29, "by_their_bonds_alone": 13, "in_the_pure_crystal": 22}, "24 THz": {"by_the_defects": 87, "by_their_bonds_alone": 50, "in_the_pure_crystal": 42}}}, "lowest_resonance": {"frequency_THz": 26}, "the_guest's_neighbours": [{"to": "4 C", "distance_Å": 1.62, "stretching_constant_eV_per_Å2": 16.2}, {"to": "6 C", "distance_Å": 1.83, "stretching_constant_eV_per_Å2": 6.7}], "principal_stiffnesses_against_moving_that_atom_alone_eV_per_Å2": {"Li": [28.8, 28.8, 28.8]}}}, "agreement": "At 300 K, 1e20 of these defects per cm³ lower the mean conductivity by 46% in r²SCAN, 44% in HSE06 and 45% in PBEsol. So the methods roughly agree on the added resistivity, whose largest value is 1.24 times the smallest. The lowest resonance is at 27 THz in r²SCAN, 27 THz in HSE06 and 26 THz in PBEsol.", "structure": {"host": {"cell_in_Å": {"r²SCAN": {"a": 3.561}, "HSE06": {"a": 3.543}, "PBEsol": {"a": 3.555}}, "sites_in_r²SCAN": [["C", "8a", 0.125, 0.125, 0.125]], "origin_choice": 2, "starting_structure": "a measured one from the Crystallography Open Database"}, "the_guest's_place_in_r²SCAN_as_fractions_of_the_cell": [0.875, 0.375, 0.875], "nearby_atoms_in_r²SCAN_in_Å_from_the_guest_with_x_along_a_and_y_in_the_plane_of_a_and_b": [["Li", 0.0, 0.0, 0.0], ["C", 0.94, -0.94, 0.94], ["C", 0.94, 0.94, -0.94], ["C", -0.94, -0.94, -0.94], ["C", -0.94, 0.94, 0.94], ["C", 1.84, 0.0, 0.0], ["C", 0.0, 0.0, 1.84], ["C", 0.0, -1.84, 0.0], ["C", 0.0, 1.84, 0.0], ["C", 0.0, 0.0, -1.84], ["C", -1.84, 0.0, 0.0]]}, "notes": {"on all the methods": ["These values are for this defect alone, spread at random, with no clusters or precipitates. The higher concentrations may be far more than the crystal can dissolve.", "A charged defect comes with free carriers or with other defects that balance its charge, and their own scattering is left out, as is any heat that carriers conduct. For a shallow dopant, the free carriers can scatter more than the dopant does.", "Spin–orbit coupling is left out.", "In r²SCAN, the added resistivity at 1e20 per cm³ changes by 0.53% without the finest mesh of wavevectors, by relaxation times.", "In the small supercell, one k-point leaves a force of up to 0.15 eV/Å in r²SCAN on the structure that was relaxed with several. So the defect feels its periodic images strongly there, and the other methods' differences from r²SCAN are less sure.", "The pure crystal's own force constants and scattering rates were calculated once beforehand, in 65 core-hours, which the runs below leave out.", "VASP prints its BRMIX warning once in a charged cell's first, rough run, since that starts from neutral atoms' density. That one is harmless."]}, "run_times": ["r²SCAN relaxation in VASP (65 atoms): 121 s on 32 vCPUs (AMD EPYC).", "r²SCAN relaxation in VASP, 2 runs (65 to 217 atoms): 29 to 488 s each on 16 vCPUs (AMD EPYC).", "r²SCAN force constants in VASP, 3 runs (65 to 217 atoms): 267 to 1,121 s each on 16 vCPUs (AMD EPYC).", "the change in the force constants, and the supercell's stability, 4 runs: 2 s each on 4 vCPUs (AMD EPYC).", "the T-matrix, and the Boltzmann equation in phono3py, 3 runs: 259 to 481 s each on 16 vCPUs (AMD EPYC, Intel Xeon).", "the scattering's phase shifts, for any resonances, 3 runs: 112 to 118 s each on 16 vCPUs (AMD EPYC).", "HSE06 relaxation in VASP (65 atoms): 67 s on 16 vCPUs (Intel Xeon).", "HSE06 force constants in VASP (65 atoms): 414 s on 16 vCPUs (Intel Xeon).", "PBEsol relaxation in VASP (65 atoms): 24 s on 16 vCPUs (Intel Xeon).", "PBEsol force constants in VASP (65 atoms): 97 s on 16 vCPUs (AMD EPYC)."]}